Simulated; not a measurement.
{"formula": "RbPt2S3", "space_group": "R-3m", "property": "infrared spectrum", "method": {"name": "r²SCAN, from the harmonic vibrations at Γ and the Born charges", "program": "dft", "known_error": "In our tests of r²SCAN on 200 measured infrared and Raman lines of 41 crystals, half of the frequencies were within 1.6% and nine in ten within 7%, soft ones worst, but no intensity was compared with a measurement."}, "notes": ["By symmetry, the optical modes are 3A1g + 4Eg, seen in Raman spectra alone; 5A2u + 7Eu, seen in infrared spectra alone; and 2A1u + A2g, seen in neither.", "Only a few kinds of bond are examined in naming a mode's motion, so it may also stretch others.", "The lines are at their harmonic, transverse frequencies. Stability away from Γ wasn't calculated. Intensities are areas, averaged over directions and for a mole of the formula as it's written. A relative one has the largest as 100, and is null where symmetry forbids the line. Brackets give the direction of the field that is absorbed. Only the main shares of the kinetic energy are given.", "The values leave out spin–orbit coupling.", "The remaining notes are on the crystal's structure and ground state.", "The gap in r²SCAN is typically 20 to 30% too narrow, by our tests.", "With spin–orbit coupling a gap in r²SCAN is usually too narrow, so it needn't be nearer the real one than the gap without."], "values": {"infrared_active_lines": 12, "strongest_line_cm-1": 322, "its_intensity_km_per_mol": 308, "total_intensity_km_per_mol": 417, "highest_polar_longitudinal_frequency_cm-1": 333, "lines": [{"frequency_cm-1": 39, "symmetry": "Eu (⊥ c)", "relative_intensity": 7, "raman_active": false, "kinetic_energy": "Rb 76%, Pt 19%"}, {"frequency_cm-1": 59, "symmetry": "Eg", "relative_intensity": null, "raman_active": true, "kinetic_energy": "Rb 100%"}, {"frequency_cm-1": 84, "symmetry": "A1g", "relative_intensity": null, "raman_active": true, "kinetic_energy": "Rb 100%"}, {"frequency_cm-1": 88, "symmetry": "Eu (⊥ c)", "relative_intensity": 3, "raman_active": false, "kinetic_energy": "Pt 84%"}, {"frequency_cm-1": 88, "symmetry": "A2u (∥ c)", "relative_intensity": 10, "raman_active": false, "kinetic_energy": "Rb 70%, Pt 24%"}, {"frequency_cm-1": 107, "symmetry": "Eu (⊥ c)", "relative_intensity": 1, "raman_active": false, "kinetic_energy": "Pt 91%"}, {"frequency_cm-1": 111, "symmetry": "A2u (∥ c)", "relative_intensity": 3, "raman_active": false, "kinetic_energy": "Pt 79%"}, {"frequency_cm-1": 124, "symmetry": "A1u", "relative_intensity": null, "raman_active": false, "kinetic_energy": "Pt 87%"}, {"frequency_cm-1": 141, "symmetry": "A2u (∥ c)", "relative_intensity": 0, "raman_active": false, "kinetic_energy": "Pt 96%"}, {"frequency_cm-1": 192, "symmetry": "Eu (⊥ c)", "relative_intensity": 0, "raman_active": false, "kinetic_energy": "Pt 97%"}, {"frequency_cm-1": 275, "symmetry": "Eg", "relative_intensity": null, "raman_active": true, "kinetic_energy": "S 100%", "motion": "stretches Pt–S"}, {"frequency_cm-1": 294, "symmetry": "Eu (⊥ c)", "relative_intensity": 0, "raman_active": false, "kinetic_energy": "S 92%", "motion": "stretches Pt–S"}, {"frequency_cm-1": 296, "symmetry": "Eg", "relative_intensity": null, "raman_active": true, "kinetic_energy": "S 100%", "motion": "stretches Pt–S"}, {"frequency_cm-1": 297, "symmetry": "A2g", "relative_intensity": null, "raman_active": false, "kinetic_energy": "S 100%", "motion": "stretches Pt–S"}, {"frequency_cm-1": 304, "symmetry": "A2u (∥ c)", "relative_intensity": 4, "raman_active": false, "kinetic_energy": "S 79%, Pt 21%", "motion": "stretches Pt–S"}, {"frequency_cm-1": 322, "symmetry": "A1g", "relative_intensity": null, "raman_active": true, "kinetic_energy": "S 100%", "motion": "stretches Pt–S"}, {"frequency_cm-1": 322, "symmetry": "A1u", "relative_intensity": null, "raman_active": false, "kinetic_energy": "S 87%", "motion": "stretches Pt–S"}, {"frequency_cm-1": 322, "symmetry": "Eu (⊥ c)", "relative_intensity": 100, "raman_active": false, "kinetic_energy": "S 78%, Pt 21%", "motion": "stretches Pt–S"}, {"frequency_cm-1": 325, "symmetry": "A2u (∥ c)", "relative_intensity": 0, "raman_active": false, "kinetic_energy": "S 88%", "motion": "stretches Pt–S"}, {"frequency_cm-1": 330, "symmetry": "Eu (⊥ c)", "relative_intensity": 4, "raman_active": false, "kinetic_energy": "S 90%", "motion": "stretches Pt–S"}, {"frequency_cm-1": 350, "symmetry": "Eg", "relative_intensity": null, "raman_active": true, "kinetic_energy": "S 100%", "motion": "stretches Pt–S"}, {"frequency_cm-1": 352, "symmetry": "A1g", "relative_intensity": null, "raman_active": true, "kinetic_energy": "S 100%", "motion": "stretches Pt–S"}]}, "structure": {"cell": {"a": 7.096, "c": 20.192}, "sites": [["Rb", "6c", 0, 0, 0.194], ["Pt", "3a", 0, 0, 0], ["Pt", "9e", 0.5, 0, 0], ["S", "18h", 0.1628, 0.8372, 0.6086]], "relaxed_in": "r²SCAN", "starting_structure": "a calculated one from the Materials Cloud three-dimensional crystals database, as copied in the data set Massive Atomic Diversity"}, "ground_state": {"method": "r²SCAN", "program": "dft", "energy_above_hull_meV_per_atom": 0, "magnetic_order": "none"}, "notes_on_the_results": {"notes": ["The Born charges, as means over directions and each element's atoms, are 1.33 for Rb, 0.70 for Pt and −0.91 for S. A line's dipole needn't follow from the mean Born charges, since their principal values run from 1.12 to 1.76 for Rb, from −1.01 to 2.99 for Pt and from −1.48 to −0.41 for S."]}, "run_times": {"this_property": ["r²SCAN DFPT Γ-point phonons, permittivity and Born charges with their ground state (12 atoms, 108 k-points, further k-points of its own for the field's response): 54 s on 16 vCPUs (AMD EPYC)."]}}